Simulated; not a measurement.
{"formula": "LiAgMgBr4", "space_group": "Imma", "property": "effective masses", "method": {"name": "r²SCAN+rVV10 without spin–orbit coupling or phonons, as the bare bands' conductivity masses, averaged over each edge's carriers at 300 K", "program": "The DFT code and BoltzTraP2 26.3.1", "known_error": "In our tests against HSE06 with spin–orbit coupling, r²SCAN's mean masses were 8% off for the electrons of 12 semiconductors and 13% off for the holes of nine, which were mostly too light."}, "notes": ["A carrier's mass is the harmonic mean over directions.", "The distance to the next band is the least at one k-point, among the states within 0.1 eV of the edge.", "The remaining notes are on the crystal's structure and ground state.", "r²SCAN+rVV10 puts Cu's and Ag's filled d levels too high, so such a compound's gap is typically 1 to 2 eV too narrow, and can close."], "values": {"electron_mass_mₑ": 0.3, "electron_masses_by_direction_mₑ": {"along a": 0.29, "along c": 0.29, "along b": 0.3}, "electron_density_of_states_mass_mₑ": 0.29, "effective_density_of_conduction_states_at_300_K_per_cm3": 3.9e+18, "conduction_bottom_at": "Γ", "distance_to_the_next_conduction_band_eV": 0.98, "hole_mass_mₑ": 1.6, "hole_masses_by_direction_mₑ": {"along b": 0.9, "along c": 1.9, "along a": 4.0}, "hole_density_of_states_mass_mₑ": 2.8, "effective_density_of_valence_states_at_300_K_per_cm3": 1.2e+20, "valence_top_at": "Γ", "distance_to_the_next_valence_band_eV": 0.0}, "structure": {"cell": {"a": 7.841, "b": 8.046, "c": 11.356}, "sites": [["Li", "4c", 0.25, 0.25, 0.25], ["Ag", "4e", 0, 0.25, 0.6462], ["Mg", "4a", 0, 0, 0], ["Br", "8h", 0, 0.0252, 0.2312], ["Br", "8i", 0.2324, 0.25, 0.0036]], "relaxed_in": "r²SCAN+rVV10", "starting_structure": "a calculated one from the Alexandria database"}, "ground_state": {"method": "r²SCAN+rVV10", "program": "dft", "energy_above_hull_meV_per_atom": 29, "magnetic_order": "none"}, "run_times": {"this_property": ["r²SCAN+rVV10 single point with band energies, 6 runs (14 atoms, 3×3×3 k-mesh): from 8 s (bands at 33 k-points) to 23 s (bands at 186 k-points) on 16 vCPUs, summing to 87 s.", "BoltzTraP2, band interpolation and Boltzmann transport (14 atoms, 7 bands, 565 irreducible k-points): 18 s on 4 vCPUs (AMD EPYC).", "Together these used 24 vCPU-minutes."]}}